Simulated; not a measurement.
{"formula": "Ta2VTe2Se4", "space_group": "P3m1", "property": "relaxed structure and formation energy", "method": {"name": "r²SCAN+rVV10", "program": "dft", "known_error": "On layered crystals in our tests, it missed measured formation enthalpies by 0.08 eV per atom and volumes by 1.9% on average. Its competing phases and elements may have used any of our builds. Put on one zero, their energies agreed within 0.13 meV per atom in nine of ten, but about one magnetic run in fifty ended in another state."}, "notes": ["A learned potential took the relaxation's first steps, and DFT finished it. No distortion of lower symmetry was looked for, except any that an order of spins or orbitals brings, so the crystal may be unstable against one.", "The values with spin–orbit coupling rest on a further run, with no atom moved and the spins started along c. All the others leave it out.", "The hull is built from a list of measured and predicted phases of these elements, in the same method. Most of those were relaxed by a learned potential and then loosely by DFT, which in a few left the potential's cell as it was.", "In our tests the cohesive energies of 22 transition metals missed by 0.4 eV per atom on average, and a compound carries its elements' errors in proportion.", "The states at the Fermi level are averaged over about 0.1 eV.", "A label such as Ta1 counts that element's sites, in the structure's order.", "The formation energy is relative to bcc Ta, bcc V, trigonal Te and trigonal Se.", "Our list of phases has no other structure of this formula, so none was compared.", "Without a U, r²SCAN+rVV10 can turn an insulating sulfide or selenide with moments into a metal, as r²SCAN did GaV₄S₈ in our tests, though most such metals had no gap in HSE06 either.", "r²SCAN+rVV10 can give a metal moments that are too large, or that the real one lacks, and can choose the wrong order."], "caution": "Some of these results are doubtful; see the notes after them.", "values": {"formation_energy_eV_per_atom": -0.744, "energy_above_hull_meV_per_atom": 73, "cohesive_energy_eV_per_atom": 4.9, "band_gap_eV": 0.0, "states_at_fermi_level_per_eV_per_atom": 0.32, "unenhanced_sommerfeld_coefficient_mJ_per_K2_per_mol_of_atoms": 0.75, "density_g_per_cm3": 7.5, "volume_Å3_per_atom": 24.21, "magnetic_order": "ferromagnetic", "kind_of_order_is_decided_in_this_method": false, "net_moment_μB_per_formula_unit": 2.62, "formation_energy_with_spin_orbit_eV_per_atom": -0.741, "band_gap_with_spin_orbit_eV": 0.0, "states_at_fermi_level_with_spin_orbit_per_eV_per_atom": 0.37, "dimensions_of_bonding": 2, "is_polar": true, "nearest_neighbours_Å": {"Ta–Se": 2.61, "V–Te": 2.68}, "neighbours": {"Ta1 and Ta2": "6 Se at 2.61 Å and 6 Ta at 3.49 Å [TaSe₆ trigonal prism]", "V": "6 Te at 2.68 Å [VTe₆ trigonal prism]", "Te1 and Te2": "3 V at 2.68 Å", "Se1, Se2, Se3 and Se4": "3 Ta at 2.61 Å"}, "shortest_distances_of_other_pairs_Å": {"V–V": 3.49}, "lowest_mixture_of_other_formulas": [{"formula": "Ta3VSe6", "space_group": "P6_322", "share_of_atoms": 0.741, "formation_energy_eV_per_atom": -1.02, "structure_is_from": "the Materials Project"}, {"formula": "Te", "share_of_atoms": 0.148}, {"formula": "VTe2", "space_group": "Pa-3", "share_of_atoms": 0.111, "formation_energy_eV_per_atom": -0.547, "structure_is_by_analogy": true}], "energy_above_that_mixture_meV_per_atom": 73}, "structure": {"cell": {"a": 3.493, "c": 20.625}, "sites": [["Ta", "1a", 0, 0, 0], ["Ta", "1b", "1/3", "2/3", 0.3143], ["V", "1a", 0, 0, 0.6427], ["Te", "1b", "1/3", "2/3", 0.557], ["Te", "1b", "1/3", "2/3", 0.7285], ["Se", "1a", 0, 0, 0.2342], ["Se", "1a", 0, 0, 0.3945], ["Se", "1b", "1/3", "2/3", 0.0801], ["Se", "1b", "1/3", "2/3", 0.9197]], "relaxed_in": "r²SCAN+rVV10", "before_relaxation": {"source": "a calculated one from the Alexandria database", "space_group": "P3m1", "cell": {"a": 3.507, "c": 22.123}, "sites": [["Ta", "1a", 0, 0, 0], ["Ta", "1b", "1/3", "2/3", 0.3189], ["V", "1a", 0, 0, 0.6448], ["Te", "1b", "1/3", "2/3", 0.564], ["Te", "1b", "1/3", "2/3", 0.7256], ["Se", "1a", 0, 0, 0.2436], ["Se", "1a", 0, 0, 0.3942], ["Se", "1b", "1/3", "2/3", 0.0753], ["Se", "1b", "1/3", "2/3", 0.9246]]}}, "notes_on_the_results": {"notes": ["Another state ties with parallel spins, which are shown by convention.", "Through its 6 Se, each Ta shares edges with 6 Ta. Through its 6 Te, V shares edges with 6 V.", "The strongest bonds, judged by their lengths, form layers, and the shortest contact between those is Se–Se at 3.76 Å.", "The magnetic order is undecided, since the lowest states are too close to rank with confidence."]}, "run_times": {"relaxation_and_ground_state": ["The learned potential PET-OMat, first guess at the structure, which DFT may not use (9 atoms): 8 s on 4 vCPUs (AMD EPYC).", "r²SCAN+rVV10 single point, 2 runs (9 atoms): 13 s (242 k-points, light settings) and 14 s (49 k-points, spin-polarised) on 4 vCPUs (AMD EPYC).", "r²SCAN+rVV10 single point, 25 runs (spin-polarised, light settings): from 9 s (9 atoms, 242 k-points) to 80 s (18 atoms, 144 k-points) on 16 vCPUs (AMD EPYC), summing to 13 min.", "r²SCAN+rVV10 relaxation, 7 runs (spin-polarised): from 16 s (9 atoms, 225 k-points, 2 steps) to 37 s (18 atoms, 225 k-points, 2 steps) on 16 vCPUs (AMD EPYC), summing to 3.2 min.", "r²SCAN+rVV10 single point with band energies (9 atoms, 450 k-points, bands at 168 k-points, spin-polarised): 45 s on 16 vCPUs (AMD EPYC).", "r²SCAN+rVV10 single point with density of states (9 atoms, 144 k-points, 1,152-point k-mesh for the density of states, spin-polarised): 24 s on 16 vCPUs (AMD EPYC).", "r²SCAN+rVV10+SOC single point with density of states (9 atoms, 144 k-points, 1,152-point k-mesh for the density of states): 56 s on 16 vCPUs (AMD EPYC).", "Together these used 4.8 vCPU-hours."]}}